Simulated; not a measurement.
{"formula": "MnPtSn", "space_group": "F-43m", "property": "relaxed structure and ground state", "method": {"name": "PBEsol", "program": "VASP 6.6.1", "in_general": "The crystal is relaxed with density functional theory in VASP, a plane-wave PAW code, using PBEsol, a GGA functional, with spin. DFT starts from a learned potential's guess (PET-MAD or PET-OMat) where that lies near the starting structure, and from the starting structure too where the guess goes far. A few collinear magnetic orders are tried wherever a moment survives, and the relaxation keeps the starting symmetry unless such an order lowers it. All this is at 0 K, for perfectly ordered crystals, without zero-point energy, spin–orbit coupling, a Hubbard U or long-range dispersion forces. VASP gives the energies, forces and stresses, and our own optimiser moves the atoms and the cell, with the stress corrected for the finite cutoff."}, "values": {"volume_Å3_per_atom": 19.09, "density_g_per_cm3": 10.69, "formation_energy_eV_per_atom": -0.229, "band_gap_eV": 0.0, "magnetic_order": "ferromagnetic", "net_spin_moment_μB_per_formula_unit": 3.54, "largest_atomic_spin_moment_μB": 3.6}, "structure": {"cell": {"a": 6.119}, "sites": [["Mn", "4a", 0, 0, 0], ["Pt", "4c", 0.25, 0.25, 0.25], ["Sn", "4b", 0.5, 0.5, 0.5]], "relaxed_in": "PBEsol", "starting_structure": "a measured one from the Crystallography Open Database", "before_relaxation": {"space_group": "F-43m", "cell": {"a": 6.263}, "sites": [["Mn", "4a", 0, 0, 0], ["Pt", "4c", 0.25, 0.25, 0.25], ["Sn", "4b", 0.5, 0.5, 0.5]]}}, "measured": ["Measured at an unlisted temperature: a = 6.263 Å (Masumoto and Watanabe, Transactions of the Japan Institute of Metals, 1973; COD 1522488). The relaxed volume is 6.7% smaller."], "notes_on_the_results": {"notes": ["Relaxed MnPtSn: space group F-43m, 3 atoms in the primitive cell, 19.09 Å³ per atom, 10.69 g/cm³", "Neighbours: Mn has 4 Pt at 2.65 Å and 6 Sn at 3.06 Å. Pt has 4 Mn at 2.65 Å and 4 Sn at 2.65 Å. Sn has 4 Pt at 2.65 Å and 6 Mn at 3.06 Å.", "Formation energy: −0.229 eV per atom, from α-Mn (space group I-43m, taken as ferrimagnetic, unlike the real metal), fcc Pt (space group Fm-3m) and white Sn (space group I4_1/amd; PBEsol puts this form 30 meV per atom lower than grey Sn).", "Magnetism: ferromagnetic, with a net moment of 3.54 μB per formula unit (μ₀M = 0.720 T). The moments within atomic spheres, whose radii are about 0.4 of each atom's shortest bond and so grow with it, are Mn 3.60, Pt 0.05, Sn −0.08 μB.", "This is the lowest state found from five collinear starts. On the structure relaxed from parallel spins, rougher runs with fewer k-points give the states these energies in meV per Mn, by the share of Mn–Mn pairs that are opposed: parallel, 0; 1/4 at 4.32 Å and half at 6.12 Å, +35; half at 4.32 Å and all at 6.12 Å, +79; 2/3 at 4.32 Å and 1/3 at 6.12 Å, +100. With each relaxed and with the full k-points, the best other state of short period lies 67 meV per Mn higher. An order that turns over less often, as with two layers up and two down, or unevenly, as with one spin in four, lies closer to parallel spins, at +37 meV per Mn with the full k-points, but isn't counted as the best other state. The list leaves out further states, from +109 up.", "Band gap (PBEsol): none, so it is a metal. The density of states at the Fermi level, averaged over about 0.1 eV, is 0.63 per eV per atom. Its spin polarisation is 22%, in favour of the minority spin."]}, "run_times": {"this_calculation": ["VASP, PBEsol single point, 9 runs (spin-polarised): from 16 s (3 atoms, 8×8×8 k-mesh, light settings) to 4.7 min (12 atoms, 256 k-points) on 16 vCPUs, summing to 17 min.", "The learned potential PET-OMat, finite-difference Hessian to precondition DFT's relaxation, 5 runs: from 14 s (3 atoms) to 15 s (12 atoms) on 4 vCPUs (AMD EPYC), summing to 71 s.", "VASP, PBEsol relaxation, 5 runs (spin-polarised): from 55 s (3 atoms, 7×7×7 k-mesh, 3 steps) to 9.5 min (12 atoms, 256 k-points, 3 steps) on 16 vCPUs, summing to 25 min.", "VASP, PBEsol single point with band energies (3 atoms, 12×12×12 k-mesh, bands at 72 k-points, spin-polarised): 1.8 min on 16 vCPUs (AMD EPYC).", "Together these used 12 vCPU-hours."]}}